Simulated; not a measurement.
{"formula": "RhNbO4", "space_group": "I4_1md", "property": "refractive index and optical absorption", "method": {"name": "r²SCAN by independent particles, moved to HSE06's gap, without excitons, local fields, phonons or spin–orbit coupling", "program": "dft"}, "notes": ["If this gap lies between the filled and the empty d levels of Rh, excitations within that shell can absorb light far below it.", "The onsets share the error of HSE06's gap. In our tests on 13 compounds of Ru, Rh or Os without moments, to which it gave under 2.3 eV, HSE06's gap was always wider than the measured one, by 0.35 eV on average.", "Coordinates of k are in the reciprocal axes of the conventional cell.", "The remaining notes are on the crystal's structure and ground state.", "In our tests on compounds of Rh, Ir, Pd, Pt or Au with oxygen or a halogen, the gap in r²SCAN was typically 30 to 50% narrower than HSE06's, which may itself be too wide."], "caution": "Some of these results are doubtful; see the notes after them.", "values": {"refractive_index_at_long_wavelengths": 2.67, "electronic_permittivity": 7.13, "refractive_index_at_589_nm": 2.88, "refractive_index_at_589_nm_by_polarisation": {"across c": 2.87, "along c": 2.91}, "birefringence_at_long_wavelengths": 0.059, "birefringence_at_589_nm": 0.036, "abbe_number": null, "onset_of_direct_absorption_at_1_per_μm_eV": 2.64, "onset_above_band_gap_eV": 0.12, "onset_of_direct_absorption_at_10_per_μm_eV": 3.08, "direct_absorption_at_589_nm_per_μm": 0, "efficiency_of_an_ideal_solar_cell_0.5_μm_thick_by_direct_absorption_percent": 9.5}, "structure": {"cell": {"a": 6.702, "c": 5.99}, "sites": [["Rh", "4a", 0, 0, 0], ["Nb", "4a", 0, 0, 0.4831], ["O", "8b", 0, 0.1955, 0.7423], ["O", "8b", 0, 0.2043, 0.2599]], "relaxed_in": "r²SCAN", "starting_structure": "a calculated one from the Materials Project"}, "ground_state": {"method": "r²SCAN", "program": "dft", "energy_above_hull_meV_per_atom": 12, "magnetic_order": "none"}, "notes_on_the_results": {"notes": ["The shift to HSE06's gap, of 1.29 eV, is probably set by d or f levels. It would then be false for the other transitions, and this spectrum far from the real one.", "Every transition is moved up by 1.29 eV, which makes the least direct gap 2.53 eV, as in HSE06. That is also its band gap, to within 0.02 eV.", "The transition across r²SCAN's least direct gap, at a point near k = (0, 0, 0.71), is forbidden or nearly so: its Kane energy 2|p|²/m is under 0.01 eV. The first transition at that point whose mean Kane energy is 1 eV or more lies 1.65 eV higher.", "Some polarisation reaches 1 per μm at 2.61 eV, and at 2.79 eV all of them do, a spread of 0.19 eV. By axis, it is first reached at 2.61 eV across c and 2.79 eV along c.", "Up to 10 eV, the mean ε₂, smoothed, has peaks of 8.1 at 4.3 eV, 7.4 at 4.8 eV and 9.1 at 7.0 eV.", "The mean index rises by 0.2461 from 656 to 486 nm, for an Abbe number of 7.7, which doesn't count, since the crystal absorbs at or near those wavelengths.", "Sunlight (AM1.5G) offers 5.9 mA/cm² above the band gap of 2.52 eV, of which a film 500 nm thick on a mirror, with no reflection at its front, absorbs 4.7. With only the radiative loss of a perfect absorber with that gap, a film's efficiency would be 9.5%. That is as uncertain as the absorption near the edge.", "The shift exceeds the gap that it corrects, so the strength of the absorption near the edge is uncertain.", "The remaining notes are on the crystal's structure and ground state.", "The crystal lies 12 meV per atom above another structure of this formula, one from our own calculations in space group P-42_1m."], "on_the_method": {"known_error": "In our test on pyrite, in which so large a shift was set by d levels, this method put the edge of absorption over 1 eV too high."}}, "run_times": {"this_property": ["HSE06 single point with band energies (12 atoms, 5×5×5 k-mesh, bands at 7 k-points): 35 s on 16 vCPUs (Intel Xeon 6975P-C).", "r²SCAN single point with independent-particle optics, 2 runs (12 atoms, 5×5×5 k-mesh): 12 s (1 k-point for the optics, 36 empty bands) and 80 s (52 empty bands) on 4 vCPUs (AMD EPYC).", "Together these used 15 vCPU-minutes."]}}